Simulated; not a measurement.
{"material": "amorphous Ca₀.₉Sc₀.₁O₁.₀₅ on Ge", "family": "amorphous insulators on silicon, germanium and other cubic channels", "design": {"channel": "Ge", "host": "Ca", "guest": "Sc", "share": 0.1, "nitrogen": 0}, "what": "one cell of amorphous Ca₀.₉Sc₀.₁O₁.₀₅", "formula": "Ca50Sc6O59", "method": "Quenched from the melt with the learned potential PET-MAD, which also gave the vibrations, and relaxed with its cell in r²SCAN (our DFT code). The gap with vibrations is from one snapshot, so its difference from the gap at rest is noisy. A gap is at Γ. It passes over one filled level for every 20 anions, and up to as many empty ones that are spread over fewer than ten atoms. The optical permittivity is from r²SCAN in VASP.", "check_against_measurements": {"summary": "This method failed its check, against internal photoemission from one group on 12 channels and photoemission from seven groups on silicon. Between channels, a change in the insulator's conduction edge over the channel's valence edge was 0.68 eV off (root mean square), where 0.5 was allowed and predicting no change gives 0.70. A change of insulator was 0.69 eV off for electrons, against 0.64, and 0.87 for holes, against 0.92. Without silica, both were about twice as far off as predicting no change. Against internal photoemission, the conduction edges of insulators other than silica lay 0.5 eV too low on silicon, on average, and 0.5 eV too high on germanium. Barriers for holes were 0.7 eV too high on average, and Al₂O₃'s and HfO₂'s on silicon 0.9 to 2.3 eV too high. Nine of the alloy channels weren't compared, SiGe among them. The channel's gap, which the barrier for electrons subtracts, is unchecked, as are the density, the permittivity and the bonds.", "properties": {}}, "caveats": ["By our own rule, a cell is partly crystallised if its cations' strongest Bragg peak is over half a perfect crystal's. Glassy ones have 0.15 to 0.4 of it, and some lie between.", "The hybrid's gaps of these glasses can miss those of real films by about 2 eV either way. Silica's is 9.9 eV against a measured 8.9 (Afanas'ev and Stesmans, 2000)."], "quench_ps": 13.8, "partly_crystallised": false, "gap_ev": {"r2scan": 3.16, "hse06": 4.116, "dielectric_dependent_pbe0": 5.224, "dielectric_dependent_pbe0_with_vibrations": 4.86}, "cations": {"Ca": {"anions_around": 5.4, "median_bond_angstrom": 2.348}, "Sc": {"anions_around": 4.833, "median_bond_angstrom": 2.055}}, "largest_force_left_ev_angstrom": 0.146, "structure_from_learned_potential": {"lattice_angstrom": [[12.334, 0.0, 0.0], [0.0, 12.334, 0.0], [0.0, 0.0, 12.334]], "sites_fractional": [["Ca", 0.3016, 0.1574, 0.2039], ["Ca", 0.1871, 0.9201, 0.0671], ["Ca", 0.9265, 0.9367, 0.9548], ["Ca", 0.2603, 0.1366, 0.955], ["Ca", 0.3308, 0.78, 0.5676], ["O", 0.1623, 0.7184, 0.5502], ["O", 0.0036, 0.7745, 0.7564], ["O", 0.3834, 0.1191, 0.8102], ["Ca", 0.0998, 0.5809, 0.4599], ["Ca", 0.455, 0.0032, 0.6941], ["O", 0.4644, 0.319, 0.8902], ["O", 0.4866, 0.3857, 0.6325], ["Ca", 0.3725, 0.5683, 0.8142], ["O", 0.7054, 0.6852, 0.5805], ["O", 0.295, 0.9224, 0.6702], ["O", 0.2628, 0.2044, 0.5945], ["O", 0.414, 0.1622, 0.0511], ["O", 0.379, 0.8918, 0.0903], ["O", 0.683, 0.6844, 0.2973], ["Ca", 0.6001, 0.3709, 0.7795], ["O", 0.5168, 0.0545, 0.5264], ["Ca", 0.165, 0.8475, 0.7867], ["Ca", 0.6505, 0.5148, 0.2602], ["Ca", 0.6149, 0.3908, 0.4948], ["Ca", 0.6747, 0.9307, 0.9071], ["Ca", 0.8652, 0.2725, 0.3103], ["Ca", 0.87, 0.6664, 0.67], ["O", 0.0068, 0.282, 0.4867], ["Sc", 0.1511, 0.4086, 0.8662], ["Ca", 0.1427, 0.3615, 0.5897], ["O", 0.778, 0.9006, 0.0567], ["Ca", 0.3279, 0.8741, 0.2711], ["Ca", 0.5037, 0.0256, 0.1294], ["O", 0.9956, 0.5223, 0.6115], ["O", 0.7418, 0.3657, 0.9102], ["O", 0.2864, 0.3353, 0.2012], ["O", 0.5139, 0.5189, 0.4138], ["Ca", 0.3756, 0.4979, 0.5449], ["O", 0.2606, 0.4762, 0.9583], ["Ca", 0.3851, 0.3741, 0.0475], ["O", 0.4197, 0.0368, 0.3002], ["Ca", 0.6574, 0.1423, 0.6015], ["O", 0.8993, 0.252, 0.7352], ["Ca", 0.7738, 0.0763, 0.1287], ["Ca", 0.9095, 0.1536, 0.5823], ["O", 0.0306, 0.0531, 0.7147], ["O", 0.5489, 0.5459, 0.8464], ["O", 0.235, 0.4566, 0.7211], ["O", 0.6426, 0.0144, 0.2693], ["Ca", 0.932, 0.45, 0.0348], ["Ca", 0.944, 0.6903, 0.9196], ["O", 0.8179, 0.8963, 0.8048], ["Sc", 0.0105, 0.191, 0.8311], ["O", 0.1743, 0.2398, 0.8196], ["O", 0.1458, 0.8691, 0.2582], ["O", 0.8901, 0.8217, 0.5618], ["Ca", 0.6877, 0.5543, 0.955], ["Ca", 0.1246, 0.1295, 0.5021], ["O", 0.9992, 0.0144, 0.4596], ["Sc", 0.5061, 0.1673, 0.9044], ["O", 0.5379, 0.8884, 0.8009], ["O", 0.5221, 0.4322, 0.1518], ["Sc", 0.5339, 0.9521, 0.4016], ["O", 0.2221, 0.4433, 0.4456], ["O", 0.9877, 0.367, 0.2028], ["Ca", 0.1438, 0.3366, 0.3116], ["Ca", 0.8185, 0.9833, 0.4232], ["O", 0.7663, 0.4898, 0.1148], ["Ca", 0.0141, 0.2115, 0.0903], ["Ca", 0.4186, 0.4089, 0.2988], ["Ca", 0.1215, 0.6186, 0.712], ["O", 0.2244, 0.972, 0.8973], ["O", 0.5112, 0.2698, 0.3844], ["O", 0.9199, 0.1182, 0.9495], ["Ca", 0.2205, 0.076, 0.7283], ["O", 0.9936, 0.6087, 0.095], ["O", 0.9786, 0.6565, 0.3567], ["Ca", 0.8719, 0.4154, 0.5292], ["Ca", 0.0009, 0.7658, 0.1951], ["Ca", 0.8645, 0.43, 0.7845], ["Ca", 0.9006, 0.5287, 0.2474], ["O", 0.4311, 0.6431, 0.6317], ["O", 0.709, 0.2339, 0.2102], ["O", 0.0171, 0.326, 0.9328], ["Ca", 0.0628, 0.0357, 0.2781], ["O", 0.2644, 0.7141, 0.8607], ["O", 0.6392, 0.0993, 0.9913], ["O", 0.6119, 0.1756, 0.7706], ["O", 0.6649, 0.8715, 0.4495], ["O", 0.9213, 0.1239, 0.218], ["O", 0.432, 0.824, 0.4125], ["O", 0.8127, 0.6004, 0.8358], ["Ca", 0.7664, 0.1883, 0.8662], ["Ca", 0.3578, 0.293, 0.7318], ["Ca", 0.7229, 0.8404, 0.221], ["Ca", 0.3827, 0.857, 0.9027], ["O", 0.7464, 0.1869, 0.4455], ["O", 0.7922, 0.0206, 0.6161], ["O", 0.0501, 0.8164, 0.013], ["O", 0.1564, 0.0971, 0.1078], ["O", 0.7857, 0.4408, 0.375], ["O", 0.2004, 0.1577, 0.352], ["O", 0.0544, 0.5437, 0.8704], ["Ca", 0.3771, 0.1624, 0.4507], ["Ca", 0.6925, 0.8598, 0.6328], ["O", 0.7307, 0.427, 0.645], ["Sc", 0.6303, 0.1748, 0.3302], ["Ca", 0.5652, 0.6949, 0.4416], ["Ca", 0.6583, 0.3398, 0.0774], ["Ca", 0.6002, 0.5835, 0.6799], ["Ca", 0.8115, 0.7211, 0.4225], ["Ca", 0.0389, 0.8309, 0.4442], ["Ca", 0.1626, 0.6279, 0.9989], ["Sc", 0.923, 0.921, 0.6863], ["O", 0.8799, 0.8583, 0.3059]]}, "structure_after_r2scan": {"lattice_angstrom": [[11.993, 0.254, 0.986], [0.254, 12.358, -0.043], [0.986, -0.043, 12.041]], "sites_fractional": [["Ca", 0.2936, 0.1926, 0.1566], ["Ca", 0.258, 0.9118, 0.0742], ["Ca", 0.9592, 0.9194, 0.9307], ["Ca", 0.271, 0.0951, 0.9137], ["Ca", 0.3688, 0.7399, 0.6146], ["O", 0.2303, 0.6701, 0.5484], ["O", 0.0191, 0.7411, 0.8351], ["O", 0.4282, 0.1183, 0.7764], ["Ca", 0.1042, 0.6041, 0.4591], ["Ca", 0.4336, 0.9484, 0.7233], ["O", 0.4896, 0.2988, 0.9493], ["O", 0.4809, 0.3481, 0.6567], ["Ca", 0.3772, 0.5213, 0.7713], ["O", 0.7435, 0.7105, 0.5822], ["O", 0.2817, 0.8984, 0.6453], ["O", 0.1931, 0.2227, 0.547], ["O", 0.4044, 0.09, 0.0266], ["O", 0.4406, 0.8329, 0.0942], ["O", 0.7258, 0.6964, 0.3153], ["Ca", 0.5941, 0.3689, 0.7923], ["O", 0.4169, 0.0937, 0.5257], ["Ca", 0.182, 0.8452, 0.815], ["Ca", 0.6328, 0.536, 0.2544], ["Ca", 0.5992, 0.4196, 0.5179], ["Ca", 0.6887, 0.9039, 0.9127], ["Ca", 0.8266, 0.3011, 0.3281], ["Ca", 0.8952, 0.7218, 0.712], ["O", 0.9453, 0.3339, 0.48], ["Sc", 0.1474, 0.3859, 0.857], ["Ca", 0.0956, 0.3763, 0.58], ["O", 0.7979, 0.8602, 0.0391], ["Ca", 0.3726, 0.8117, 0.2793], ["Ca", 0.5049, 0.0026, 0.1372], ["O", 0.989, 0.5493, 0.6214], ["O", 0.7333, 0.371, 0.9291], ["O", 0.2692, 0.3696, 0.1667], ["O", 0.4909, 0.5011, 0.395], ["Ca", 0.3404, 0.5102, 0.5261], ["O", 0.2465, 0.4766, 0.9242], ["Ca", 0.3814, 0.4432, 0.0244], ["O", 0.3979, 0.9862, 0.3098], ["Ca", 0.5614, 0.1552, 0.6151], ["O", 0.9283, 0.2581, 0.7518], ["Ca", 0.788, 0.0775, 0.1346], ["Ca", 0.8103, 0.2497, 0.6187], ["O", 0.0546, 0.0142, 0.7743], ["O", 0.5066, 0.5591, 0.8789], ["O", 0.2266, 0.4353, 0.6913], ["O", 0.6373, 0.0185, 0.2879], ["Ca", 0.9218, 0.4345, 0.0353], ["Ca", 0.8698, 0.68, 0.9843], ["O", 0.832, 0.9079, 0.7685], ["Sc", 0.024, 0.1752, 0.8465], ["O", 0.1887, 0.2109, 0.7978], ["O", 0.1832, 0.8412, 0.2848], ["O", 0.9806, 0.823, 0.565], ["Ca", 0.6484, 0.5386, 0.9837], ["Ca", 0.0364, 0.1679, 0.4684], ["O", 0.1027, 0.0111, 0.5218], ["Sc", 0.5198, 0.1476, 0.9008], ["O", 0.569, 0.831, 0.7884], ["O", 0.5199, 0.4675, 0.1355], ["Sc", 0.4997, 0.9646, 0.4323], ["O", 0.2108, 0.4527, 0.4208], ["O", 0.9578, 0.375, 0.2022], ["Ca", 0.1113, 0.3723, 0.2924], ["Ca", 0.7868, 0.0402, 0.4105], ["O", 0.769, 0.5536, 0.1], ["Ca", 0.0188, 0.203, 0.1202], ["Ca", 0.3864, 0.4107, 0.2849], ["Ca", 0.1241, 0.6057, 0.7208], ["O", 0.3225, 0.9159, 0.8855], ["O", 0.4452, 0.2302, 0.2765], ["O", 0.9146, 0.1066, 0.9792], ["Ca", 0.2067, 0.0653, 0.6436], ["O", 0.9921, 0.6218, 0.0982], ["O", 0.9762, 0.6331, 0.3586], ["Ca", 0.8536, 0.5061, 0.5134], ["Ca", 0.0422, 0.7595, 0.2017], ["Ca", 0.8652, 0.4558, 0.7831], ["Ca", 0.8743, 0.5588, 0.2463], ["O", 0.4939, 0.5962, 0.6178], ["O", 0.7009, 0.2367, 0.2055], ["O", 0.039, 0.2948, 0.9613], ["Ca", 0.0648, 0.0091, 0.2676], ["O", 0.2832, 0.6859, 0.7985], ["O", 0.6455, 0.0816, 0.9918], ["O", 0.6584, 0.1919, 0.7611], ["O", 0.621, 0.9772, 0.5353], ["O", 0.9046, 0.124, 0.2705], ["O", 0.4679, 0.8067, 0.4408], ["O", 0.7728, 0.6238, 0.8429], ["Ca", 0.7781, 0.1923, 0.884], ["Ca", 0.3255, 0.2616, 0.6623], ["Ca", 0.7431, 0.8425, 0.2242], ["Ca", 0.4279, 0.7584, 0.9124], ["O", 0.6692, 0.2237, 0.4548], ["O", 0.8703, 0.0746, 0.561], ["O", 0.1158, 0.8222, 0.0254], ["O", 0.1605, 0.0743, 0.0905], ["O", 0.7442, 0.4688, 0.3823], ["O", 0.1496, 0.1806, 0.3035], ["O", 0.0222, 0.5005, 0.8662], ["Ca", 0.3037, 0.1405, 0.3983], ["Ca", 0.7048, 0.8821, 0.6504], ["O", 0.7312, 0.4366, 0.6569], ["Sc", 0.5908, 0.1831, 0.3238], ["Ca", 0.6026, 0.676, 0.4671], ["Ca", 0.603, 0.3084, 0.0814], ["Ca", 0.634, 0.629, 0.7294], ["Ca", 0.8699, 0.7674, 0.4343], ["Ca", 0.1685, 0.8476, 0.4919], ["Ca", 0.131, 0.638, 0.9595], ["Sc", 0.9605, 0.971, 0.6429], ["O", 0.8968, 0.8896, 0.2951]]}, "run_times": ["r²SCAN and HSE06 on the channel's crystal in our DFT code (8 atoms): 44 s on 16 vCPUs (Intel Xeon).", "melt, quench and vibrations of the glass with PET-MAD, 6 runs (115 atoms): 2,684 to 2,909 s each on 4 vCPUs (AMD EPYC).", "r²SCAN relaxation of the glass in our DFT code, 6 runs (115 atoms): 146 to 559 s each on 16 vCPUs (AMD EPYC, Intel Xeon).", "levels of the glass in our DFT code, once with HSE06 and twice with dielectric-dependent PBE0, 6 runs (115 atoms): 338 to 557 s each on 16 vCPUs (AMD EPYC, Intel Xeon).", "melt and quench of the insulator on the channel with PET-MAD, 10 runs (237 atoms): 529 to 1,147 s each on 16 vCPUs (AMD EPYC, Intel Xeon).", "r²SCAN relaxation of the stack in our DFT code, 10 runs (237 atoms): 375 to 648 s each on 16 vCPUs (AMD EPYC, Intel Xeon)."]}